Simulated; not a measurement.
{"formula": "La5Y4Mg", "space_group": "P4/mmm", "property": "electric field gradients and quadrupole couplings", "method": {"name": "r²SCAN", "program": "dft", "known_error": "These runs use the DFT code's usual PAW data, as the ground state did."}, "notes": ["The gradients are for atoms at rest. Vzz is the tensor's principal value of largest size. A coupling is the size of eQVzz/h, for the isotope's tabulated quadrupole moment Q (Stone, IAEA, INDC(NDS)-0833, 2021). A site's number counts its element's sites in the structure's order.", "The gradients are those of the magnetic state, whose order, uneven filling of the orbitals or slight distortion can give a site a gradient or an asymmetry that the structure's symmetry forbids. Where it makes a site's atoms differ, the largest is given. An NQR line leaves out the hyperfine field of that order, which would split it.", "The remaining notes are on the crystal's structure and ground state.", "r²SCAN can give a metal moments that are too large, or that the real one lacks, and can choose the wrong order."], "caution": "Some of these results are doubtful; see the notes after them.", "structure": {"cell": {"a": 3.813, "c": 24.135}, "sites": [["La", "1a", 0, 0, 0], ["La", "2g", 0, 0, 0.2047], ["La", "2g", 0, 0, 0.4105], ["Y", "2h", 0.5, 0.5, 0.1023], ["Y", "2h", 0.5, 0.5, 0.3065], ["Mg", "1d", 0.5, 0.5, 0.5]], "relaxed_in": "r²SCAN", "starting_structure": "a calculated one from the Alexandria database"}, "values": {"sites": {"La1": {"Vzz_1e21_V_per_m2": -0.36, "asymmetry": 0.0, "Vzz_axis": "along c", "isotope": "139La", "quadrupole_coupling_size_MHz": 1.78, "highest_NQR_line_MHz": 0.381}, "La2": {"Vzz_1e21_V_per_m2": -0.06, "asymmetry": 0.0, "Vzz_axis": "along c", "isotope": "139La", "quadrupole_coupling_size_MHz": 0.304, "highest_NQR_line_MHz": 0.065}, "La3": {"Vzz_1e21_V_per_m2": -2.22, "asymmetry": 0.0, "Vzz_axis": "along c", "isotope": "139La", "quadrupole_coupling_size_MHz": 11.1, "highest_NQR_line_MHz": 2.37}, "Y1": {"Vzz_1e21_V_per_m2": 4.19, "asymmetry": 0.0}, "Y2": {"Vzz_1e21_V_per_m2": 3.97, "asymmetry": 0.0}, "Mg": {"Vzz_1e21_V_per_m2": -0.08, "asymmetry": 0.0, "isotope": "25Mg", "quadrupole_coupling_size_MHz": 0.387, "highest_NQR_line_MHz": 0.116}}}, "ground_state": {"method": "r²SCAN", "program": "dft", "energy_above_hull_meV_per_atom": null, "magnetic_order": "antiferromagnetic"}, "notes_on_the_results": {"notes": ["At Y1, Y2 and Mg, a coarser mesh of k-points may change the gradient by up to a quarter, or by 0.04 × 10²¹ V/m² where it is small.", "The remaining notes are on the crystal's structure and ground state.", "We don't give the energy above the hull, which is in doubt."]}, "run_times": {"this_property": ["r²SCAN single point with electric field gradients (10 atoms, 1,156 k-points, spin-polarised): 7.1 min on 16 vCPUs (Intel Xeon).", "r²SCAN single point with electric field gradients on a coarser k-mesh as a check (10 atoms, 576 k-points, spin-polarised): 7.3 min on 4 vCPUs (Intel Xeon).", "Together these used 2.4 vCPU-hours."]}}